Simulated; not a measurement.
{"formula": "C", "space_group": "R-3m", "property": "dilute substitutional solute", "of": {"solute": "Cu"}, "method": {"name": "r²SCAN+rVV10 supercell, relaxed in a fixed cell and corrected for its strain", "program": "dft", "known_error": "In pure non-magnetic metals, plain r²SCAN missed 22 measured heats of solution by 0.13 eV on average and up to 0.5, 32 changes of volume by 0.6 Å³ and up to 3.8, with transition metals' the worst, and 18 bindings with a vacancy by 0.07 eV and up to 0.2, and all three heats at saturation were 0.3 to 0.7 eV too high."}, "notes": ["One atom of Cu took the place of one of C in a supercell of 98 atoms that repeats every 10.0 Å, and the atoms were relaxed in the fixed cell."], "caution": "Some of these results are doubtful; see the notes after them.", "structure": {"cell": {"a": 2.455, "c": 10.049}, "sites": [["C", "6c", 0, 0, 0.1667]], "relaxed_in": "r²SCAN+rVV10", "starting_structure": "a measured one from the Crystallography Open Database"}, "values": {"replaces": "C", "heat_of_solution_from_its_element_eV": 7.42, "heat_of_solution_at_saturation_eV": 7.42, "change_of_volume_Å3_per_solute_atom": 3.9, "solute_moment_μB": 0.2, "strongest_binding_with_a_neighbouring_vacancy_eV": 8.91}, "ground_state": {"method": "r²SCAN+rVV10", "program": "dft", "energy_above_hull_meV_per_atom": 0, "magnetic_order": "none"}, "notes_on_the_results": {"notes": ["Its heat of solution is 7.42 eV, counted from fcc Cu (space group Fm-3m). None of the compounds of Cu that were calculated would form first, so the heat at saturation is the same. The higher the heat at saturation, the less dissolves.", "Relaxing moves the nearest atoms: 3 C by 0.10 Å outwards on average. The Cu ends 1.29 Å off the site, and as nearest neighbours has 4 C at 1.89 to 2.11 Å. By the cell's stress and the host's bulk modulus, each atom of Cu would swell the crystal by 3.9 Å³, or 45% of a mean atom's volume. For the fixed cell's strain, 0.01 eV has been taken off its energy there. The Cu has a moment of 0.16 μB. A real solute's may fluctuate or be screened, which this calculation can't show, and its size and heat depend on it. The cell has a net moment of 1.00 μB, along the solute's. The host's largest moments, up to 0.17 μB, are on 2 C at 1.4 Å from the solute's site.", "Its binding energy with a vacancy of C at 1.42 Å is 8.91 eV, so they attract. There the Cu moves 0.71 Å towards the empty site, which is 50% of the way. That is counted from the solute and the vacancy in cells of their own, with every cell corrected for its strain. The binding of 8.91 eV is counted from cells with net moments of 0.0 μB for the pair, 1.5 for the lone vacancy and 1.0 for the lone Cu, which the real crystal may lack.", "A vacancy of C at 1.42 Å gains 8.91 eV beside the Cu, and alone takes only 7.75 eV. So by these energies the Cu would make its own vacancy, and dissolve more cheaply than the heat of solution says, which is for the lone atom.", "No site between the atoms was calculated. Each cell was relaxed again after the Cu, or a lone vacancy's neighbour, had been pushed 0.3 Å off its place, so that no symmetry could hold it. That lowered the cell's energy by 0.10 eV for the lone Cu and 0.59 eV for the lone vacancy of C, and the results above are for those forms. A lower form may still have been missed. Zero-point motion and the entropy of vibrations are left out.", "Only the neutral solute was calculated. The host's bands only touch or overlap slightly, so the real crystal may have a gap, and a charged solute may then cost less.", "The remaining notes are on the crystal's structure and ground state.", "The ground state's bands, in r²SCAN+rVV10, touch or overlap only slightly, and that functional can close a real gap."]}, "run_times": {"this_property": ["Choice of a supercell: 3 s on 16 vCPUs (AMD EPYC).", "r²SCAN+rVV10 single point, 3 runs (2 atoms, 3,136 k-points): 5 s each on 4 vCPUs (AMD EPYC), summing to 15 s.", "r²SCAN+rVV10 single point, 10 runs: from 27 s (97 atoms, 4×4×4 k-mesh) to 2.5 min (98 atoms, 4×4×4 k-mesh, spin-polarised) on 16 vCPUs, summing to 12 min.", "r²SCAN+rVV10 relaxation in a fixed cell, 13 runs (3×3×3 k-mesh): from 33 s (98 atoms, 5 steps) to 2.5 min (97 atoms, spin-polarised, 8 steps) on 16 vCPUs (AMD EPYC), summing to 13 min.", "Together these used 6.8 vCPU-hours.", "Its runs, timed or not, include those on the perfect crystal, but not any shared ones behind its elements' energies and its competing phases."]}}